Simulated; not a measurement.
{"formula": "Ba2In4Sn3Ge", "space_group": "P-4m2", "property": "relaxed structure and formation energy", "method": {"name": "r²SCAN", "program": "dft", "known_error": "On alloys and other crystals with few anions or none in our tests, it missed measured formation enthalpies by 0.05 eV per atom and volumes by 1.5% on average. Its competing phases and elements may have used any of our builds. Put on one zero, their energies agreed within 0.13 meV per atom in nine of ten, but about one magnetic run in fifty ended in another state."}, "notes": ["A learned potential took the relaxation's first steps, and DFT finished it. No distortion of lower symmetry was looked for, except any that an order of spins or orbitals brings, so the crystal may be unstable against one.", "The values with spin–orbit coupling rest on a further run, with no atom moved. All the others leave it out.", "The hull is built from a list of measured and predicted phases of these elements, in the same method. Most of those were relaxed by a learned potential and then loosely by DFT, which in a few left the potential's cell as it was.", "The states at the Fermi level are averaged over about 0.1 eV.", "A label such as In1 counts that element's sites, in the structure's order.", "Our list of phases has no other structure of this formula, so none was compared.", "r²SCAN puts grey tin, the reference for Sn, about 0.1 eV per atom too far below white tin, the metal (against the real difference in Mehl et al., arXiv:2010.07168). So a metal's formation energy can be about 0.1 eV too high for each Sn atom, as our fit to measured intermetallics also finds, with a wide scatter. That changes its energy above the hull only where elemental Sn is a competing phase."], "values": {"formation_energy_eV_per_atom": -0.423, "energy_above_hull_meV_per_atom": 42, "cohesive_energy_eV_per_atom": 3.16, "band_gap_eV": 0.0, "states_at_fermi_level_per_eV_per_atom": 0.34, "unenhanced_sommerfeld_coefficient_mJ_per_K2_per_mol_of_atoms": 0.79, "density_g_per_cm3": 6.31, "volume_Å3_per_atom": 30.59, "magnetic_order": "none", "formation_energy_with_spin_orbit_eV_per_atom": -0.426, "band_gap_with_spin_orbit_eV": 0.0, "states_at_fermi_level_with_spin_orbit_per_eV_per_atom": 0.32, "dimensions_of_bonding": 3, "is_polar": false, "nearest_neighbours_Å": {"In–Sn": 2.86, "In–Ge": 2.91, "Ba–Sn": 3.71}, "neighbours": {"Ba": "6 Sn (2 at 3.71 and 4 at 4.01 Å), 2 Ge at 3.71 Å and 9 In (1 at 3.82, 4 at 3.90 and 4 at 3.99 Å) [1 more Sn at 4.27 Å]", "In1 and In2": "4 Sn at 2.99 Å, 4 In at 3.74 Å and 4 Ba at 3.90 Å", "In3": "3 Sn (1 at 2.86 and 2 at 2.91 Å), 2 Ge at 2.91 Å and 5 Ba (1 at 3.82 and 4 at 3.99 Å)", "Sn1": "4 In at 2.91 Å and 4 Ba at 3.71 Å", "Sn2": "5 In (1 at 2.86 and 4 at 2.99 Å) and 4 Ba at 4.01 Å [1 more Ba at 4.27 Å]", "Ge": "4 In at 2.91 Å and 4 Ba at 3.71 Å"}, "shortest_distances_of_other_pairs_Å": {"Sn–Ge": 3.74}, "lowest_mixture_of_other_formulas": [{"formula": "BaIn4", "space_group": "I4/mmm", "share_of_atoms": 0.5, "formation_energy_eV_per_atom": -0.513, "structure_is_from": "the Materials Project"}, {"formula": "BaSn2", "space_group": "P-3m1", "share_of_atoms": 0.3, "formation_energy_eV_per_atom": -0.696, "structure_is_from": "the Materials Project"}, {"formula": "Ge", "share_of_atoms": 0.1}, {"formula": "Sn", "share_of_atoms": 0.1}], "energy_above_that_mixture_meV_per_atom": 42}, "structure": {"cell": {"a": 5.286, "c": 10.95}, "sites": [["Ba", "2g", 0, 0.5, 0.2618], ["In", "1a", 0, 0, 0], ["In", "1b", 0.5, 0.5, 0], ["In", "2g", 0, 0.5, 0.6105], ["Sn", "1c", 0.5, 0.5, 0.5], ["Sn", "2g", 0, 0.5, 0.8721], ["Ge", "1d", 0, 0, 0.5]], "relaxed_in": "r²SCAN", "before_relaxation": {"source": "a calculated one from the Alexandria database", "space_group": "P-4m2", "cell": {"a": 5.333, "c": 11.044}, "sites": [["Ba", "2g", 0, 0.5, 0.2591], ["In", "1a", 0, 0, 0], ["In", "1b", 0.5, 0.5, 0], ["In", "2g", 0, 0.5, 0.6117], ["Sn", "1c", 0.5, 0.5, 0.5], ["Sn", "2g", 0, 0.5, 0.8729], ["Ge", "1d", 0, 0, 0.5]]}}, "notes_on_the_results": {"notes": ["The formation energy is relative to bcc Ba, tetragonal In, grey Sn and diamond Ge.", "No moments survive from a start with parallel spins."]}, "run_times": {"relaxation_and_ground_state": ["The learned potential PET-MAD, first guess at the structure, which DFT may not use (10 atoms): 12 s on 4 vCPUs (AMD EPYC).", "r²SCAN single point, 4 runs (10 atoms): from 11 s (100 k-points, light settings) to 27 s (294 k-points) on 4 vCPUs (AMD EPYC), summing to 81 s.", "r²SCAN relaxation (10 atoms, 128 k-points, 5 steps): 13 s on 16 vCPUs (AMD EPYC).", "r²SCAN single point with band energies (10 atoms, 144 k-points, bands at 91 k-points): 17 s on 16 vCPUs (AMD EPYC).", "r²SCAN single point with density of states (10 atoms, 64 k-points, 512-point k-mesh for the density of states): 30 s on 4 vCPUs (AMD EPYC).", "r²SCAN+SOC single point with density of states (10 atoms, 64 k-points, 512-point k-mesh for the density of states): 39 s on 16 vCPUs (AMD EPYC).", "Together these used 27 vCPU-minutes."]}}